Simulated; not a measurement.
{"formula": "Sb2Te3", "space_group": "R-3m", "property": "core-level shift in X-ray photoemission", "of": {"line": "Te 3d", "reference": "NiTe₂, in space group 164"}, "method": {"name": "r²SCAN without spin–orbit coupling, with a core electron taken out of one atom in a supercell of 80 atoms, and the valence electrons relaxed (ΔSCF). Our own script subtracts the reference crystal's result", "program": "VASP 6.6.1, with our DFT code and pydefect 0.10.1 for a charged supercell's images", "known_error": "In our tests on 31 lines of mostly covalent crystals with a gap and no oxygen or halogen, it missed the measured shifts by 0.3 eV on average, usually too high, and by about 0.9 in diamond, AlN and ZnS, while in ionic oxides most shifts were about 1 eV too high."}, "notes": ["The hole leaves the supercell charged. The screening part includes a correction of +0.04 eV for its periodic images, with the electrons' permittivity of 25.4 to 44.3 that our DFT code gives in r²SCAN.", "Counted from the valence band's top, as the known error's measurements of such crystals are too, a shift tells as much of that top as of the atom's charge. Counted from the Fermi level, as most spectra are, the line would lie higher by up to that top's real distance from the conduction band. The top is r²SCAN's, whose error differs between kinds of state, so a small shift between two crystals with unlike tops may be the functional's.", "If the valence band's top is mainly of the p states of Te, spin–orbit coupling would raise it, and the shift with it, by tenths of an eV.", "The sites of Te are numbered as the structure lists them, and a value without a site is the mean over its atoms.", "A positive shift is a higher binding energy than the reference's. The initial-state part is from the level's depth in the ground state, and the screening part is positive where the hole is screened less well than in the reference. Satellites, vibrations and surfaces are left out.", "The level's depth is from the crystal's own cell, and the screening part from two runs of the supercell with the same settings, with the hole and without. There the hole's atom is a species of its own, and the others may have softer PAW files.", "The reference was calculated at its measured structure.", "The remaining notes are on the crystal's structure and ground state.", "The ground state's two gaps alone don't show whether spin–orbit coupling has inverted the bands.", "Without spin–orbit coupling, a narrow gap in r²SCAN+rVV10 of a compound of Sb, Te, Hg or Tl can be too wide as well as too narrow.", "With spin–orbit coupling a gap in r²SCAN+rVV10 is usually too narrow, unless the bands are inverted, so it needn't be nearer the real one than the gap without."], "caution": "The crystal's structure or ground state is in some doubt; see the notes after the results.", "values": {"binding_energy_from_the_valence_band_top_eV": 572.55, "binding_energy_shift_eV": -0.07, "initial_state_part_eV": -0.3, "screening_part_eV": 0.24, "binding_energy_from_the_valence_band_top_by_site_eV": {"Te1": 572.49, "Te2": 572.58}, "binding_energy_shift_by_site_eV": {"Te1": -0.13, "Te2": -0.04}, "initial_state_part_by_site_eV": {"Te1": -0.44, "Te2": -0.23}, "screening_part_by_site_eV": {"Te1": 0.31, "Te2": 0.2}, "counted_from": "the valence band's top", "reference_counted_from": "the Fermi level"}, "structure": {"cell": {"a": 4.284, "c": 30.999}, "sites": [["Sb", "6c", 0, 0, 0.3971], ["Te", "3a", 0, 0, 0], ["Te", "6c", 0, 0, 0.2148]], "relaxed_in": "r²SCAN+rVV10", "starting_structure": "a measured one from the Crystallography Open Database"}, "ground_state": {"method": "r²SCAN+rVV10", "program": "our DFT code", "energy_above_hull_meV_per_atom": 0, "magnetic_order": "none"}, "notes_on_the_results": {"notes": ["The remaining notes are on the crystal's structure and ground state.", "Learned potentials relaxed some other structures of this formula and put them higher, and DFT didn't calculate them, so one may still be lower."]}, "run_times": {"this_property": ["Our DFT code, r²SCAN DFPT permittivity and Born charges with their ground state (5 atoms, 242 k-points, 2,048-point k-mesh for the density and further k-points of its own for the field's response): 53 s on 16 vCPUs (AMD EPYC).", "pydefect, image-charge correction: 2 s on 4 vCPUs (AMD EPYC).", "Its runs, timed or not, include those on its reference."]}}